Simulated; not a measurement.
{"formula": "MnF2", "space_group": "P4_2/mnm", "property": "the band gap in LAK, TASK, mTASK or HLE17, semilocal stand-ins for a hybrid", "method": {"name": "a meta-GGA made for gaps, starting from the crystal as relaxed in r²SCAN+U (U = 1.7 eV on Mn)", "program": "VASP 6.6.1", "settings": {"functional": "HLE17"}, "run_in": "HLE17", "in_general": "Each meta-GGA is self-consistent on the ground state's structure and magnetic order, without spin–orbit coupling. In our tests against measured gaps, mean errors for s–p semiconductors and wide-gap insulators were: TASK +0.1 and −0.5 eV, mTASK +0.4 and +0.5, LAK −0.2 and −2.4, HLE17 −0.3 and −1.7, and r²SCAN −0.6 and −2.5. All were low for oxides with empty d shells, and TASK averaged −0.7 in oxides and fluorides. VASP gives the levels, and our own scripts find the band edges. Any check in GPAW calls Libxc through a wrapper of our own for LAK and HLE17, and makes some of its PAW files afresh.", "caveats": ["HLE17's authors scaled its exchange and correlation empirically, partly to match semiconductors' measured band gaps, and this crystal may have been among those used."]}, "values": {"band_gap_in_HLE17_in_eV": 4.9, "excess_of_the_least_direct_gap_over_the_band_gap_in_HLE17_in_eV": 0.03}, "structure": {"cell": {"a": 4.887, "c": 3.319}, "sites": [["Mn", "2a", 0, 0, 0], ["F", "4f", 0.3051, 0.3051, 0]], "relaxed_in": "r²SCAN+U (U = 1.7 eV on Mn)", "starting_structure": "a measured one from the Crystallography Open Database"}, "notes_on_the_results": {"notes": ["Band gap in HLE17, by VASP, on the structure and in the magnetic order that r²SCAN+U gave: 4.90 eV, indirect, from X to Γ. The least direct gap is 4.92 eV, at X.", "Band gap in r²SCAN+U itself, by our DFT code in the ground state: 3.65 eV, indirect, from X to Γ.", "Moments within atomic spheres in HLE17: Mn 4.36 μB (r²SCAN+U has 4.26)."]}, "run_times": {"this_calculation": ["VASP, HLE17 ground state and band-edge search, including its r²SCAN start (6 atoms, 175 k-points, spin-polarised): 3.8 min on 16 vCPUs (AMD EPYC)."]}}